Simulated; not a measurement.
{"title": "Selective deposition: binding and first reactions of MoCl₅ [molybdenum pentachloride] on bare Ru(10-10)", "notation": "A star marks what is bound to the surface.", "series": [{"series": "Selective deposition: MoCl₅ [molybdenum pentachloride] on each surface", "what_changes": "the surface"}, {"series": "Selective deposition: each precursor on bare Ru(10-10)", "what_changes": "the precursor"}], "method": {"slab": "The slab was cut from the bulk crystal, with 8 atomic layers. The lowest 4 are held at the bulk's places. For this record DFT relaxed all but the 32 held atoms of the slab's 64 (Ru₆₄), in a periodic cell of 10.79 by 10.07 Å at 122° (0.92 nm²) that is 27.5 Å high.", "dft": "Plane-wave PAW DFT, with a cutoff of 510 eV (around which the plane waves fade out), a 3×3 mesh of k-points centred on Γ, Gaussian smearing of 0.2 eV and a dipole correction. Each gas is one molecule in a box, at the same cutoff. Structures were converged on r²SCAN+rVV10's own forces, to 0.03 eV/Å unless a doubt says otherwise, by our optimiser, in which a learned potential only chooses the next point. Each energy is then a single point with a search for lower electronic states, magnetic ones included. That search keeps the slab's magnetic order. The values in optB88-vdW, rev-vdW-DF2 and RPBE are such single points on r²SCAN+rVV10's structures, and not those methods' own minima or saddles. RPBE has no dispersion term, so can put a state that dispersion binds, as it does a large adsorbed molecule, far too high.", "search_for_poses": "Poses of the whole molecule were proposed by the learned potential PET-MAD-S 1.6.0 and another learned potential, from 208 starts and by brief heating. DFT relaxed 6 of the lowest. The bound state is the lowest that stayed whole, of those and of the reactions' own starts, and a lower one may exist.", "search_for_reactions": "The sorts of reaction were chosen by rule, from the molecule's groups and the face's sites. Each was searched with the potential PET-MAD (PET-MAD-S 1.6, learned from r²SCAN without spin), with D3(BJ) added, from many docked starts at a few sites of each kind and from the lowest poses, by climbing from half-made bonds and by driving them. DFT followed the likeliest paths of the likeliest sorts, going by their tops and by how firmly their products are held. A product is its own path's, where one was joined, and a lower one may lie at another site. A saddle has a negative curvature in DFT, and was followed down on both sides. No barrier was searched for between the gas, the bound state and a path's own start. A lower path, or another reaction altogether, may exist.", "warnings": "The optimiser's points go through the program's interface for dynamics, which can warn of a trajectory's energy whenever the search jumps to an unrelated structure. A real change of electronic state at a given structure shows against its single point, and is then listed as a doubt.", "states": "All of these are r²SCAN+rVV10's, unless a key names another method. An atom's number is its place in the cell, and a bonded neighbour is any atom within about 1.3 times the sum of the covalent radii, which at a saddle can be a mere contact. Energies count from the surface before the step, with any arriving gas far away. An imaginary wavenumber is from DFT's curvature along a direction that the optimiser's model gave, so its size is a lower limit. Atoms' moments are Hirshfeld's. Where a molecule has no bound empty level, its LUMO is a state of its box. A d band's centre is taken from 10 eV below the Fermi level to 5 eV above. The dipole is the whole cell's, and is positive where its positive end is on top. Lists of vibrations hold the other atoms still, and so can give a smaller imaginary one. Positions are those of the molecule and the atoms that hold it, with the vacuum along +z."}, "known_errors": ["This method's transition states missed our check against measurements: r²SCAN+rVV10 put 18 of 19, mostly of small molecules on silicon and metals, lower against the gas than experiments do, and was off by 0.38 eV on average (76% of their mean size, or 3.7 decades in a rate at 250 °C), and rev-vdW-DF2 by 0.30 eV (59%). A second check judged r²SCAN+rVV10's mean errors by pass marks that we fixed beforehand. Its measurements are mostly of small molecules, and its desorptions mostly of weakly bound ones, near 200 K. The 55 free-energy barriers to desorption from metals were 22% off, mostly too high, which passes, but is no better than guessing one value for all (rev-vdW-DF2 was 30% off, mostly too low, and misses). Without Au and Ag r²SCAN+rVV10's error is 32%, which would miss. The 31 on bare oxides and graphite were 18% off, which passes (rev-vdW-DF2 was 29% off, and misses). The 20 prefactors of desorption were 1.5 decades off, mostly too high, which only just passes, but is no better than guessing one value for all. The 16 free-energy barriers to a first reaction on metals were 26% off, mostly too low, which misses (rev-vdW-DF2 was 26% off, mostly too low, and misses). The 14 free-energy barriers to a layer's decomposition on metals were 51% off, mostly too high, which misses, and is no better than guessing one value for all (rev-vdW-DF2 was 50% off, and misses). The worst was four times too high, in a perfect layer that left its fragments no free site, and 3 more layers gave no value. The 10 chances that a precursor reacts at a collision were 4.2 decades off, too high in 8, which misses, and is no better than guessing one value for all (rev-vdW-DF2 was 4.0 decades off, too high in 8, and misses). About half of those references are our estimates from the dose that saturates a face, whereas the calculation is for its best site. The 12 chances that H₂ or CH₄ reacts at a collision with a metal were 1.6 decades off, too high in 12, which passes (rev-vdW-DF2 was 1.0 decades off, too high in 10, and passes). The 43 full layers' densities were 27% off, which misses. On metals the outcome was right for 42 of 43 molecules that react on heating, and 18 of 27 that leave whole, which misses. Another 5 of its slowest cases hadn't ended. No rate was checked for a precursor of Mo, Ru or Hf, on a native oxide, or for any precursor on a layer.", "In r²SCAN+rVV10, 39 bound states moved by 0.02 eV on average (1% of the binding), and by 0.2 eV at most. The tops of 34 fastest reactions moved by 0.11 eV (11% of the barrier): four were lower by 0.1 to 0.5 eV, and three were higher, the worst by 0.8 and 1.2 eV. Once a slower reaction's top fell by 0.5 eV, which made it the fastest. Both searches share their potentials and their rules for sites, so they can miss the same path.", "Outside the rates, energies are electronic ones, extrapolated to no smearing, with no zero-point, thermal or entropy terms and no spin–orbit coupling. They hold for this slab and coverage, and the slab's size wasn't varied for this case.", "The face is one ideal slab, without steps, defects or impurities other than any that its description names, and it carries one such molecule in each cell.", "These are calculated steps on ideal slabs, and no forecast of whether or where a film grows, even where the methods agree. A rule that we built on such steps called 22 of 50 published cases of selective deposition rightly (44%), where always saying “no selectivity” gets 25."], "doubts": ["Some of these results are doubtful; see the notes after them."], "binding": {"value": {"quantity": "adsorption energy, which is negative where it binds. With its sign turned it's the barrier to desorption, if none lies in the way of adsorption", "eV": {"r²SCAN+rVV10": -7.35, "optB88-vdW": -6.79, "rev-vdW-DF2": -6.97, "RPBE": -4.65}, "agreement": "The slab's 3 methods with dispersion agree on the sign, and span 0.56 eV, or 8% of r²SCAN+rVV10's value. RPBE, without dispersion, has the same sign as r²SCAN+rVV10."}, "relaxed_poses_above_the_lowest_in_r²SCAN+rVV10_eV": "0.00, 0.00, 0.00, 0.07, 0.77, 0.77. These are the relaxations' own energies, before any search for a lower magnetic state.", "held_by": "4 bonds between its Mo and the face's Ru and 6 bonds between its Cl and the face's Ru", "shortest_distances_Å": {"its Mo to the face's Ru": 2.68, "its Cl to the face's Ru": 2.34}, "its_most_stretched_bond": "Mo–Cl, by 14%", "states": {"the surface alone": {"bonded_neighbours_Å": {"Ru57": "8 Ru at 2.60 to 2.70", "Ru64": "8 Ru at 2.60 to 2.70"}, "bader_charges_e": {"Ru57": -0.05, "Ru64": -0.05}, "moments_muB": {"cell": 0.0, "Ru57": 0.77, "Ru64": 0.77}, "work_function_eV": 4.86, "d_band_centres_from_the_fermi_level_eV": {"Ru57": -1.68, "Ru64": -1.68}, "cell's_moment_by_method_muB": {"r²SCAN+rVV10": 0.0, "rev-vdW-DF2": 0.0, "optB88-vdW": 0.0, "RPBE": 0.0}, "dipole_e_Å": 0.01}, "the free molecule": {"bonded_neighbours_Å": {"Mo65": "Cl70 2.22, Cl69 2.24, Cl66 2.24, Cl68 2.31, Cl67 2.31"}, "bader_charges_e": {"Mo65": 2.08}, "moments_muB": {"molecule": 1.0, "Mo65": 0.79}, "homo_lumo_gap_eV": {"r²SCAN+rVV10": 0.49}}, "the bound molecule": {"bonded_neighbours_Å": {"Ru57": "Cl66 2.46, 8 Ru at 2.59 to 2.72, Mo65 2.68", "Ru64": "Cl70 2.46, 8 Ru at 2.59 to 2.72, Mo65 2.68", "Mo65": "Cl69 2.37, Cl70 2.52, Cl66 2.52, Cl67 2.54, Cl68 2.55, Ru64 2.68, Ru57 2.68, Ru51 2.73, Ru49 2.74"}, "bader_charges_e": {"Ru57": 0.09, "Ru64": 0.09, "Mo65": 1.38, "sum over the atoms from the gas": -1.06}, "moments_muB": {"cell": 0.59, "Ru57": 0.1, "Ru64": 0.1, "Mo65": -0.04}, "work_function_eV": 5.87, "dipole_e_Å": -0.49}}, "vibrations": {"method": "r²SCAN+rVV10, harmonic, with imaginary wavenumbers written as negative", "moving_atoms": "Cl5Mo", "zero_point_energy_less_the_reactants_eV": 0.03, "wavenumbers_per_cm": [337, 278, 277, 265, 258, 245, 228, 212, 189, 168, 166, 147, 130, 120, 98, 84, 69, 66]}, "positions_Å": "Ru57 5.37 7.41 13.73; Ru58 8.11 3.18 13.72; Ru59 8.09 7.48 13.76; Ru62 2.70 3.15 13.77; Ru63 2.68 7.45 13.72; Ru64 5.42 3.22 13.73; Mo65 5.39 5.31 15.40; Cl66 3.97 7.37 15.76; Cl67 3.30 3.95 15.88; Cl68 7.49 6.68 15.88; Cl69 5.39 5.31 17.78; Cl70 6.82 3.26 15.76"}, "notes_on_the_binding": ["In optB88-vdW the atoms' moments differ much from r²SCAN+rVV10's in the surface alone and the bound molecule.", "In rev-vdW-DF2 the atoms' moments differ much from r²SCAN+rVV10's in the surface alone and the bound molecule.", "In RPBE the atoms' moments differ much from r²SCAN+rVV10's in the surface alone and the bound molecule."], "reactions": [{"sort": "scission of its Mo–Cl bond", "equation": "MoCl₅ → MoCl₄* + Cl*", "outcome": "DFT joined no sound path from the reactants to the product. A further search near the proposed top found a saddle.", "values": [{"quantity": "barrier, from the bound molecule to the highest saddle", "eV": {"r²SCAN+rVV10": 0.22, "optB88-vdW": 0.21, "rev-vdW-DF2": 0.23, "RPBE": 0.16}, "agreement": "The slab's 3 methods with dispersion span 0.02 eV, or 9% of r²SCAN+rVV10's value."}, {"quantity": "energy of the highest saddle, from the reactants apart", "eV": {"r²SCAN+rVV10": -7.14, "optB88-vdW": -6.58, "rev-vdW-DF2": -6.74, "RPBE": -4.5}, "agreement": "The slab's 3 methods with dispersion agree on the sign, and span 0.56 eV, or 8% of r²SCAN+rVV10's value. RPBE, without dispersion, has the same sign as r²SCAN+rVV10."}, {"quantity": "reaction energy with all the products on the surface, from the reactants apart", "eV": {"r²SCAN+rVV10": -8.13, "optB88-vdW": -7.4, "rev-vdW-DF2": -7.62, "RPBE": -5.05}, "agreement": "The slab's 3 methods with dispersion agree on the sign, and span 0.73 eV, or 9% of r²SCAN+rVV10's value. RPBE, without dispersion, has the same sign as r²SCAN+rVV10."}], "notes": ["In optB88-vdW the atoms' moments differ much from r²SCAN+rVV10's in the surface before the step, the surface after the step and the saddle.", "In rev-vdW-DF2 the atoms' moments differ much from r²SCAN+rVV10's in the surface before the step, the surface after the step and the saddle.", "In RPBE the atoms' moments differ much from r²SCAN+rVV10's in the surface before the step, the surface after the step and the saddle."], "states": [{"state": "the saddle", "lengths_Å": {"Mo65–Cl66": 3.27, "Mo65–Ru49": 2.72, "Cl66–Ru51": 3.52}, "imaginary_wavenumber_per_cm": 92, "bonded_neighbours_Å": {"Ru49": "10 Ru at 2.59 to 2.72, Mo65 2.72", "Ru51": "10 Ru at 2.58 to 2.73, Mo65 2.69", "Mo65": "Cl70 2.34, Cl69 2.50, Cl67 2.51, Cl68 2.54, Ru57 2.63, Ru64 2.67, Ru51 2.69, Ru49 2.72", "Cl66": "Ru59 2.27"}, "bader_charges_e": {"Ru49": 0.0, "Ru51": -0.02, "Mo65": 1.34, "Cl66": -0.47}, "moments_muB": {"cell": 0.59, "Ru49": -0.01, "Ru51": 0.01, "Mo65": -0.02, "Cl66": -0.01}, "work_function_eV": 5.77, "dipole_e_Å": -0.45}, {"state": "the surface after the step", "is": "a minimum", "energy_eV": -8.13, "lengths_Å": {"Mo65–Cl66": 5.14, "Mo65–Ru62": 2.62, "Cl66–Ru49": 3.54}, "bonded_neighbours_Å": {"Ru49": "10 Ru at 2.58 to 2.74", "Ru62": "Cl67 2.49, 8 Ru at 2.58 to 2.76, Mo65 2.62", "Mo65": "Cl70 2.43, Cl68 2.49, Cl69 2.49, Cl67 2.49, Ru54 2.60, Ru62 2.62, Ru56 2.65, Ru59 2.66", "Cl66": "Ru63 2.41, Ru55 2.45, Ru61 2.54"}, "bader_charges_e": {"Ru49": 0.02, "Ru62": 0.08, "Mo65": 1.21, "Cl66": -0.46, "sum over the atoms from the gas": -1.37}, "moments_muB": {"cell": 0.49, "Ru49": 0.15, "Ru62": -0.09, "Mo65": 0.01, "Cl66": 0.0}, "work_function_eV": 4.86, "cell's_moment_by_method_muB": {"r²SCAN+rVV10": 0.5, "rev-vdW-DF2": 0.0, "optB88-vdW": 0.0, "RPBE": 0.0}, "dipole_e_Å": 0.02, "other_bonds_since_the_reactants": "Ru54–Mo65, Ru55–Cl66, Ru56–Mo65, Ru57–Cl69, Ru59–Mo65, Ru59–Cl69, Ru60–Cl68, Ru61–Cl66 and 4 more formed"}], "vibrations_at_its_top": {"method": "r²SCAN+rVV10, harmonic, with imaginary wavenumbers written as negative", "moving_atoms": "Cl5Mo", "zero_point_energy_less_the_reactants_eV": 0.02, "wavenumbers_per_cm": [355, 301, 272, 261, 251, 245, 229, 209, 170, 162, 145, 129, 109, 96, 86, 71, 51, -90]}, "positions_Å": {"the saddle": "Ru49 4.03 5.30 13.02; Ru51 6.75 5.34 13.04; Ru57 5.37 7.40 13.75; Ru58 8.11 3.17 13.71; Ru59 8.11 7.52 13.77; Ru62 2.70 3.16 13.77; Ru63 2.69 7.46 13.72; Ru64 5.42 3.21 13.72; Mo65 5.41 5.32 15.36; Cl66 8.32 6.71 15.88; Cl67 6.82 3.28 15.76; Cl68 3.98 7.39 15.75; Cl69 3.37 3.97 15.90; Cl70 5.66 5.55 17.68", "the surface after the step": "Ru49 4.08 5.34 12.96; Ru51 6.74 5.29 12.99; Ru55 1.34 5.33 13.02; Ru57 5.39 7.42 13.72; Ru59 8.06 7.44 13.72; Ru60 -0.04 3.18 13.77; Ru61 0.00 7.47 13.84; Ru62 2.72 3.19 13.68; Ru63 2.72 7.52 13.73; Ru64 5.42 3.20 13.72; Mo65 2.63 1.11 15.27; Cl66 1.57 6.13 15.33; Cl67 4.03 3.10 15.80; Cl68 0.66 2.44 15.98; Cl69 6.68 7.59 15.82; Cl70 4.55 -0.19 16.02"}}], "rates": {"about": "Rates are by transition-state theory, from each named method's energies on r²SCAN+rVV10's structures, with a value for each temperature. The spread is the range of the methods' logarithms. rev-vdW-DF2 and optB88-vdW are close kin, so their agreement shows little. Gases are ideal, with their translation, rigid rotation, symmetry number and spin. Calculated vibrations are r²SCAN+rVV10's harmonic ones, of the whole molecule and of the surface's light atoms that it engages. A small imaginary one counts as real, and any under 50 cm⁻¹ is raised to that. Every site is taken to cover 0.2 nm², to match the calculated one, to ignore its neighbours and to trap each molecule that strikes it while it's empty. Desorption follows from that by detailed balance. “At once” marks a constant over kT/h, about 10¹³ s⁻¹, where this theory fails and no spread is given. A reaction's rate is how fast an unreacted site is converted for good, if that were its only reaction. A product can fall back until its by-product leaves, or until a further step uses it up, which is assumed to take a second. Only the time that a site spends unreacted is counted, so a rate can exceed that step's. The rate includes the wait for a molecule, so it can't exceed the collisions, and methods that all reach that limit may still differ on the barrier. Tunnelling, other conformers and a weakly bound molecule's free gliding are left out, so the spread isn't the whole error. These are single steps on an ideal face, and not rates of growth.", "celsius": [150, 250, 350, 450], "gas_pressure_Pa": 10, "log10_collisions_with_a_site_per_second": [4.2, 4.1, 4.1, 4.1], "the_whole_molecule": {"vibrations": "calculated", "entropy_of_adsorption_J_per_mol_K_at_250_C_and_1_bar": -213, "desorption": {"log10_prefactor_per_second_at_250_C": 19.1, "arrhenius_activation_energy_eV_at_250_C": {"r²SCAN+rVV10": 7.24, "rev-vdW-DF2": 6.86, "optB88-vdW": 6.69}, "log10_rate_constant_per_second": {"r²SCAN+rVV10": [-67.3, -50.7, -39.5, -31.5], "rev-vdW-DF2": [-62.7, -47.1, -36.5, -28.8], "optB88-vdW": [-60.6, -45.3, -35.0, -27.6], "spread": [6.7, 5.4, 4.5, 3.9]}}, "log10_share_of_sites_taken_if_it_did_not_react": {"r²SCAN+rVV10": [0.0, 0.0, 0.0, 0.0], "rev-vdW-DF2": [0.0, 0.0, 0.0, 0.0], "optB88-vdW": [0.0, 0.0, 0.0, 0.0], "spread": [0.0, 0.0, 0.0, 0.0]}}, "reactions": [{"equation": "MoCl₅ → MoCl₄* + Cl*", "vibrations": "calculated", "over_its_transition_state_from_the_bound_molecule": {"log10_prefactor_per_second_at_250_C": 12.9, "arrhenius_activation_energy_eV_at_250_C": {"r²SCAN+rVV10": 0.22, "rev-vdW-DF2": 0.23, "optB88-vdW": 0.21}, "log10_rate_constant_per_second": {"r²SCAN+rVV10": [10.3, 10.8, 11.1, 11.4], "rev-vdW-DF2": [10.1, 10.7, 11.0, 11.3], "optB88-vdW": [10.3, 10.8, 11.2, 11.4], "spread": [0.2, 0.1, 0.2, 0.1]}}, "log10_reverse_rate_constant_per_second": {"r²SCAN+rVV10": [1.0, 3.2, 4.8, 5.9], "rev-vdW-DF2": [2.3, 4.3, 5.7, 6.7], "optB88-vdW": [3.1, 4.9, 6.2, 7.1], "spread": [2.1, 1.7, 1.4, 1.2]}, "log10_chance_that_a_colliding_molecule_reacts_before_it_leaves": {"r²SCAN+rVV10": [0.0, 0.0, 0.0, 0.0], "rev-vdW-DF2": [0.0, 0.0, 0.0, 0.0], "optB88-vdW": [0.0, 0.0, 0.0, 0.0], "spread": [0.0, 0.0, 0.0, 0.0]}, "log10_rate_per_site_per_second": {"r²SCAN+rVV10": [4.2, 4.1, 4.1, 4.1], "rev-vdW-DF2": [4.2, 4.1, 4.1, 4.0], "optB88-vdW": [4.2, 4.1, 4.0, 3.9], "spread": [0.0, 0.0, 0.1, 0.2]}}]}, "notes_on_the_results": {"doubts": ["In r²SCAN+rVV10 this slab is slightly lower with weak magnetic moments, which are probably an artefact of the functional."]}, "run_times": ["placing of the adsorbate's starts, by geometry alone: 3 s on 4 vCPUs (AMD EPYC).", "relaxations with a learned potential, and not DFT, 2 runs (70 atoms): 1 to 42 s each on one shared H100.", "anneals by molecular dynamics, and relaxations with a learned potential, and not DFT, 2 runs (70 atoms): 38 to 43 s each on one shared H100.", "search for poses with the learned potential PET-MAD-S 1.6.0 and D3 (70 atoms): 768 s on 16 vCPUs (AMD EPYC).", "r²SCAN+rVV10 relaxation, with the learned potential PET-MAD choosing the steps, 2 runs (64 atoms): 280 to 487 s each on 16 vCPUs (AMD EPYC, Intel Xeon).", "r²SCAN+rVV10 single point, with a search for lower electronic states, 2 runs (64 atoms): 618 to 2,204 s each on 16 vCPUs (AMD EPYC).", "r²SCAN+rVV10 relaxation of a molecule in the DFT code, with the learned potential PET-MAD choosing the steps (6 atoms): 102 s on 8 vCPUs (AMD EPYC).", "r²SCAN+rVV10 single point of a molecule in the DFT code, with a search for lower electronic states (6 atoms): 49 s on 8 vCPUs (AMD EPYC).", "r²SCAN+rVV10 relaxation, with the learned potential PET-MAD choosing the steps, 7 runs (70 atoms): 391 to 3,019 s each on 32 vCPUs (AMD EPYC, Intel Xeon).", "r²SCAN+rVV10 single point, with a search for lower electronic states, 3 runs (70 atoms): 344 to 843 s each on 32 vCPUs (AMD EPYC, Intel Xeon).", "search for the step's paths with the learned potential PET-MAD and D3(BJ) (70 atoms): 1,059 s on 16 vCPUs (AMD EPYC).", "r²SCAN+rVV10 search for saddles and their ends in the DFT code, with the learned potential PET-MAD choosing the steps (70 atoms): 54,308 s on 32 vCPUs (AMD EPYC).", "search for the lowest product with the learned potential PET-MAD and D3(BJ) (70 atoms): 370 s on 16 vCPUs (AMD EPYC).", "r²SCAN+rVV10 search near a path's top in the DFT code, with the learned potential PET-MAD choosing the steps (70 atoms): 3,814 s on 32 vCPUs (Intel Xeon).", "rev-vdW-DF2 single point, with a search for lower electronic states, 3 runs (70 atoms): 178 to 323 s each on 32 vCPUs (AMD EPYC, Intel Xeon).", "optB88-vdW single point, with a search for lower electronic states, 3 runs (70 atoms): 153 to 252 s each on 32 vCPUs (AMD EPYC).", "RPBE single point, with a search for lower electronic states, 3 runs (70 atoms): 220 to 446 s each on 32 vCPUs (AMD EPYC, Intel Xeon).", "rev-vdW-DF2 single point of a molecule in the DFT code, with a search for lower electronic states (6 atoms): 35 s on 8 vCPUs (AMD EPYC).", "optB88-vdW single point of a molecule in the DFT code, with a search for lower electronic states (6 atoms): 52 s on 8 vCPUs (AMD EPYC).", "RPBE single point of a molecule in the DFT code, with a search for lower electronic states (6 atoms): 34 s on 8 vCPUs (Intel Xeon).", "rev-vdW-DF2 single point, with a search for lower electronic states (64 atoms): 235 s on 16 vCPUs (AMD EPYC).", "optB88-vdW single point, with a search for lower electronic states (64 atoms): 598 s on 16 vCPUs (Intel Xeon).", "RPBE single point, with a search for lower electronic states (64 atoms): 274 s on 16 vCPUs (AMD EPYC).", "r²SCAN+rVV10 force constants by finite differences in the DFT code, 3 runs (70 atoms): 2,300 to 4,867 s each on 32 vCPUs (Intel Xeon).", "r²SCAN+rVV10 force constants by finite differences in the DFT code (6 atoms): 429 s on 8 vCPUs (AMD EPYC)."]}